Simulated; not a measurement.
{"formula": "Cu2AlBS4", "space_group": "I-4", "property": "point defect", "of": {"defect": "B on Al's site"}, "method": {"name": "DD-RSH-CAM supercell at one k-point, with the atoms held where r²SCAN left them after a search in PBEsol, and corrected for its size", "program": "VASP 6.6.1, with our DFT code for the band gap and the permittivities, and pydefect 0.10.1 for the correction", "known_error": "This sort of defect wasn't checked systematically, but donors' levels deeper than 0.1 eV were 0.4 eV from measured ones on average, and anion vacancies' 0.2 eV."}, "notes": ["An electron that might trap itself beside it wasn't sought. Only the nearest neighbours are listed, so longer bonds may be left out.", "The remaining notes are on the crystal's structure and ground state.", "r²SCAN puts Cu's and Ag's filled d levels too high, so such a compound's gap is typically 0.6 to 1.1 eV too narrow, and can close."], "values": {"host_band_gap_eV": 3.57, "stable_charges": [0], "transition_levels": []}, "structure": {"cell": {"a": 5.122, "c": 9.85}, "sites": [["Cu", "2a", 0, 0, 0], ["Cu", "2c", 0, 0.5, 0.25], ["Al", "2b", 0, 0, 0.5], ["B", "2d", 0, 0.5, 0.75], ["S", "8g", 0.2192, 0.2794, 0.6362]], "relaxed_in": "r²SCAN", "starting_structure": "a calculated one, made by putting other elements into a structure from the Materials Project or the Crystallography Open Database and relaxing it with the learned potential PET-OMat"}, "ground_state": {"method": "r²SCAN", "program": "our DFT code", "energy_above_hull_meV_per_atom": 12, "magnetic_order": "none"}, "notes_on_the_results": {"notes": ["Charges from +2 to −2 were calculated, in a supercell of 48 atoms whose images lie 9.5 Å apart. There, at one mean-value k-point, away from Γ, VASP relaxed 16 defect structures with PBEsol, and then, with r²SCAN, the best at each charge that the defect held. A relaxation stops, often at its first step in the second functional, once it is predicted to gain under 4 meV more in the first or 8 meV in the second, and that gain is counted. One that runs out of steps may have up to 50 meV left. The size correction (after Kumagai and Oba) uses a static permittivity of 8.5.", "VASP then ran DD-RSH-CAM on three of the defect's structures and on the perfect cell, with the atoms held. Those are the states that were stable in r²SCAN or might become so, and the hybrid hasn't tested any other charge. The valence-band top is the perfect cell's highest level, moved by r²SCAN's step from its k-point to the true top, and the gap of 3.6 eV is DD-RSH-CAM's by our DFT code. DD-RSH-CAM's share of exact exchange falls from 100% at short range to 15% at long range, which is the inverse of the crystal's electronic permittivity, and is half way between at 0.4 Å. In our tests DD-RSH-CAM gives Cu₂O its measured gap, but makes those of CuCl, CuBr and CuI 0.5 to 0.8 eV too wide.", "The defect is neutral at every Fermi level, with no level found in the gap. No positive state was found to be stable in the gap. No negative state was found to be stable in the gap (though the crossing (0/−2) lies only 0.10 eV inside the conduction band).", "Counting from the valence-band top, the study from r²SCAN's energies, in HSE06's gap of 3.0 eV, has no level in the gap.", "At a charge of 0, it has 4 S at 2.00 Å, where Al had 4 S at 2.26 Å."]}, "run_times": {"this_property": ["Our DFT code, r²SCAN DFPT permittivity and Born charges with their ground state (8 atoms, 128 k-points, further k-points of its own for the field's response): 10 s on 16 vCPUs (AMD EPYC).", "Our DFT code, RPA@r²SCAN dielectric matrix at one q-point with its ground state (8 atoms, 9 k-points, 1,160 empty bands, 150 eV screening cutoff): 27 s on 16 vCPUs (AMD EPYC).", "Our DFT code, DD-RSH-CAM single point (8 atoms, 75 k-points): 25 s on 16 vCPUs (AMD EPYC).", "Our DFT code, DD-RSH-CAM's screened stand-in single point with band energies (8 atoms, 75 k-points, bands at 4 k-points): 46 s on 16 vCPUs (AMD EPYC).", "Our DFT code, r²SCAN single point (8 atoms, 75 k-points): 6 s on 4 vCPUs (AMD EPYC).", "Our DFT code, HSE06 single point with band energies (8 atoms, 75 k-points, bands at 4 k-points): 32 s on 16 vCPUs (AMD EPYC).", "Our DFT code, r²SCAN single point with band energies (8 atoms, 128 k-points, bands at 4 k-points): 6 s on 4 vCPUs (AMD EPYC).", "Our DFT code, r²SCAN DFPT Γ-point phonons, permittivity and Born charges with their ground state (8 atoms, 128 k-points, further k-points of its own for the field's response): 17 s on 16 vCPUs (AMD EPYC).", "pydefect, finite-size charge corrections, 16 runs: 2 to 3 s each on 4 vCPUs (AMD EPYC), summing to 35 s.", "Its runs, timed or not, include those on the perfect crystal, and the semilocal search for the defect's structures."]}}